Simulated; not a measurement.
{"formula": "Cs5Cu3I2Cl6", "space_group": "Cmcm", "property": "refractive index and optical absorption", "method": {"name": "r²SCAN+rVV10 by independent particles, moved to HSE06's gap, without excitons, local fields, phonons or spin–orbit coupling", "program": "dft", "known_error": "In our tests on 54 crystals with direct gaps over 1.2 eV, it missed the refractive index measured below the gap by 3% on average, while Abbe numbers were about a quarter too high, and absorption near the edge was often only half the measured."}, "notes": ["If p, d or f levels of I form a band edge, spin–orbit coupling mixes them, which can brighten a weak or forbidden transition, though not one that parity forbids, and can shrink the spread between polarisations.", "The onsets share the error of HSE06's gap. In our tests on 80 compounds of Cu or Ag, HSE06 missed the measured gap by 0.35 eV on average, and was usually too narrow.", "The remaining notes are on the crystal's structure and ground state.", "r²SCAN+rVV10 puts Cu's and Ag's filled d levels too high, so such a compound's gap is typically 1 to 2 eV too narrow, and can close."], "values": {"refractive_index_at_long_wavelengths": 1.8, "electronic_permittivity": 3.24, "refractive_index_at_589_nm": 1.84, "refractive_index_at_589_nm_by_polarisation": {"along a": 1.82, "along b": 1.85, "along c": 1.85}, "birefringence_at_long_wavelengths": 0.024, "birefringence_at_589_nm": 0.031, "abbe_number": 27, "onset_of_direct_absorption_at_1_per_μm_eV": 3.92, "onset_above_band_gap_eV": 0.1, "onset_of_direct_absorption_at_10_per_μm_eV": 4.37, "direct_absorption_at_589_nm_per_μm": 0, "efficiency_of_an_ideal_solar_cell_0.5_μm_thick_by_direct_absorption_percent": 0.1}, "structure": {"cell": {"a": 16.651, "b": 9.073, "c": 13.749}, "sites": [["Cs", "4c", 0, 0.1883, 0.25], ["Cs", "8e", 0.3491, 0, 0], ["Cs", "8g", 0.2, 0.8475, 0.25], ["Cu", "4c", 0, 0.6438, 0.25], ["Cu", "8e", 0.1028, 0, 0], ["I", "8f", 0, 0.1834, 0.5913], ["Cl", "8g", 0.114, 0.5075, 0.25], ["Cl", "16h", 0.1742, 0.1475, 0.1013]], "relaxed_in": "r²SCAN+rVV10", "starting_structure": "a measured one from the Crystallography Open Database"}, "measured": ["The measured optical gap is 3.74 eV, at an unstated temperature, on a single crystal, taken here to be of the form with space group Cmcm (Wu et al., Science Advances, 2023).", "A measured optical gap includes the effect of vibrations, which usually narrow it, by as much as 1 eV in the widest gaps. The exciton's binding lowers it too, and only some calculations include that. It can lie above a calculated one where the gap is indirect or forbidden, or where it is read from a Tauc plot, which depends on the kind of transition that is assumed."], "ground_state": {"method": "r²SCAN+rVV10", "program": "dft", "energy_above_hull_meV_per_atom": 0, "magnetic_order": "none"}, "notes_on_the_results": {"notes": ["Every transition is moved up by 1.18 eV, which makes the least direct gap 3.82 eV, as in HSE06. That is also its band gap.", "The transition across r²SCAN+rVV10's least direct gap, at Γ, is weak: its Kane energy 2|p|²/m is 0.73 eV, as a mean over polarisations (0.00 along a, 0.00 along b and 2.2 along c). The first transition at that point whose mean Kane energy is 1 eV or more lies 1.68 eV higher.", "Some polarisation reaches 1 per μm at 3.84 eV, and at 4.02 eV all of them do, a spread of 0.18 eV. By axis, it is first reached at 4.02 eV along a, 3.97 eV along b and 3.84 eV along c.", "Up to 11 eV, the mean ε₂, smoothed by 0.1 eV, has peaks of 1.1 at 4.5 eV, 1.6 at 5.7 eV and 4.6 at 9.2 eV."]}, "run_times": {"this_property": ["HSE06 single point with band energies (32 atoms, 4 k-points, bands at 3 k-points): 25 s on 32 vCPUs (Intel Xeon).", "r²SCAN+rVV10 single point with independent-particle optics (32 atoms, 18 k-points, 357 bands, k·p interpolation between the k-points): 73 s on 16 vCPUs (AMD EPYC).", "r²SCAN+rVV10 single point with independent-particle optics (32 atoms, 18 k-points, 1 k-point for the optics, 73 empty bands): 48 s on 16 vCPUs (Intel Xeon).", "Together these used 46 vCPU-minutes."]}}